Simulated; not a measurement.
{"formula": "Bi2OS2", "space_group": "P4/nmm", "property": "lattice thermal conductivity", "of": {"temperature_K": 600}, "method": {"name": "the phonons' Boltzmann equation with three-phonon, four-phonon and isotope scattering, and wave-like tunnelling between branches, on forces from r²SCAN+rVV10", "program": "The DFT code, phono3py 4.13 and FourPhonon 1.3, with our own scripts for the force constants", "known_error": "In our tests near 300 K, some in PBEsol, crystals that were too anharmonic for this method or had imaginary modes came out at 0.3 to 4 times the measured value."}, "notes": ["The crystal is taken as perfectly ordered, and any mixing of its elements on one kind of site, as in a solid solution, would usually lower the conductivity, and greatly if their masses differ widely.", "Wavevectors q are in the reciprocal axes of the conventional cell.", "The vibrations are calculated without spin–orbit coupling, which can shift them with such heavy atoms.", "The remaining notes are on the crystal's structure and ground state.", "The ground state's two gaps alone don't show whether spin–orbit coupling has inverted the bands.", "Without spin–orbit coupling, the gap in r²SCAN+rVV10 of a compound of Pb, Bi or Po can be far wider than the real one, as it is in PbTe and Bi₂Te₃.", "With spin–orbit coupling a gap in r²SCAN+rVV10 is usually too narrow, unless the bands are inverted, so it needn't be nearer the real one than the gap without."], "caution": "Some of these results are doubtful; see the notes after them.", "structure": {"origin_choice": 2, "cell": {"a": 3.948, "c": 13.913}, "sites": [["Bi", "2c", 0.25, 0.25, 0.0898], ["Bi", "2c", 0.25, 0.25, 0.6331], ["O", "2a", 0.75, 0.25, 0], ["S", "2c", 0.25, 0.25, 0.3924], ["S", "2c", 0.25, 0.25, 0.8129]], "relaxed_in": "r²SCAN+rVV10", "starting_structure": "a calculated one from the Materials Project"}, "values": {"conductivity_W_per_m_K": null}, "ground_state": {"method": "r²SCAN+rVV10", "program": "dft", "energy_above_hull_meV_per_atom": 0, "magnetic_order": "none"}, "notes_on_the_results": {"notes": ["The conductivity isn't settled, since at 600 K the calculated widths of its phonons are on average 11.6% of their frequencies, and we trust this perturbation theory only up to 8%. The fitted force constants give no imaginary phonon.", "The solution itself came to 1.49 W/(m K), as a mean over directions. That and the figures below may be far off, and count as no values. In our tests, crystals that were too anharmonic mostly came out at 0.4 to 0.9 times their measured conductivities, but CuI at 4 times. The force constants were fitted to the forces in 82 randomly displaced supercells, with Born charges found by perturbation theory with r²SCAN.", "By direction, the solution came to 1.96 W/(m K) in the plane of a and b, and 0.56 along c. The lowest isn't settled, since much of it is tunnelling between modes, which this method overestimates across weakly bound layers or chains.", "The heat capacity is 1.87 MJ/(m³ K). In displacements as large as classical thermal motion's, the cubic forces are 25% of the harmonic ones. The strongest bonds set that figure, which says little of a loosely held atom. Over all the modes, most of which carry little heat, the phonons' widths are on average 11.6% of their frequencies. Four-phonon collisions make 17% of the scattering of those that carry the heat.", "Half of the heat is carried by phonons below 52 cm⁻¹, and nine tenths below 221, in a spectrum that reaches 510. Half is carried by free paths of over 3.6 nm, in modes that hold 4.5% of the heat capacity. Half is carried by phonons that are faster than 2.1 km/s, and half by those that live longer than 1.8 ps. These medians follow whichever modes still carry the heat, so more scattering can raise them.", "By frequency, in steps of 50 cm⁻¹ from zero, the shares of the heat are 48, 22, 7, 10, 6 and 2%, with 5% above 300. By branch, counted from the lowest at each wavevector, the first 6 carry 19, 12, 10, 3, 6 and 4%, and the other 24 together 46%.", "These are the 8 modes with the largest shares of the heat on this mesh of 1,125 wavevectors, each with its number of equivalent wavevectors, its frequency, speed and lifetime, and their joint share: branch 1 at q = (1/15, 0, 0), ×4, 6 cm⁻¹, 1.8 km/s, 74 ps, 2.9%; branch 1 at q = (1/15, 0, 1/5), ×8, 12 cm⁻¹, 2.1 km/s, 24 ps, 1.9%; branch 3 at q = (0, 0, 1/5), ×2, 15 cm⁻¹, 3.0 km/s, 43 ps, 1.7%; branch 3 at q = (1/15, 0, 1/5), ×8, 26 cm⁻¹, 3.2 km/s, 8.8 ps, 1.7%; branch 2 at q = (1/15, 1/15, 1/5), ×8, 16 cm⁻¹, 2.2 km/s, 20 ps, 1.5%; branch 3 at q = (1/15, 0, 0), ×4, 24 cm⁻¹, 4.0 km/s, 7.6 ps, 1.4%; branch 1 at q = (1/15, 1/15, 0), ×4, 11 cm⁻¹, 1.9 km/s, 29 ps, 1.0%; branch 1 at q = (2/15, 1/15, 1/5), ×16, 22 cm⁻¹, 1.8 km/s, 9.8 ps, 0.9%. The modes nearest Γ also stand for the longer waves that the mesh misses, so their shares, and those of the lowest frequencies, depend on the mesh. The four-phonon rates are sampled at random, so the lifetime and share of a mode that is scattered mostly that way can be far off.", "It would be 19% higher without four-phonon scattering, the same with one isotope of each element, and 5% lower by relaxation times, which treat every collision as resisting the flow. Tunnelling between modes gives 20% of it, or 0.29 W/(m K), which is left out of the shares of the heat above. Tunnelling isn't calculated again for any figure in grains, with one isotope or without four-phonon scattering. Our own correction for the longest sound waves, which phono3py's mesh samples poorly, gives 5% of the conductivity. In grains of 100 nm, whose walls scatter every phonon, it is 1.35 W/(m K), or 91% as much.", "At 600 K its phonons are strongly damped. Heat then also shifts their frequencies, which is left out, and can change the value by a third or more.", "A separate calculation of its harmonic spectrum, by frozen waves, found no imaginary mode at its own wavevectors."]}, "run_times": {"this_property": ["Drawing of randomly displaced supercells: 1 s on 4 vCPUs (AMD EPYC).", "r²SCAN+rVV10 single point, 86 runs: from 11 s (30 atoms, 12 k-points) to 1.9 min (50 atoms, 24 k-points) on 16 vCPUs, summing to 56 min.", "r²SCAN DFPT permittivity and Born charges with their ground state (10 atoms, 128 k-points, 672-point k-mesh for the field's response in a reduced basis): 7.5 min on 16 vCPUs (AMD EPYC).", "phono3py and FourPhonon, phonon Boltzmann transport with three-phonon scattering and randomly sampled four-phonon processes, after a fit of force constants to given forces (10 atoms, 1,125 three-phonon q-points): 5.2 min on 16 vCPUs (AMD EPYC).", "Together these used 18 vCPU-hours."]}}